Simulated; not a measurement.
{"formula": "CuAlTeS", "space_group": "Cc", "property": "surface energy and band edges", "of": {"face": "(0 1 0)", "termination": "Al, with TeS at 0.12 Å beneath it as cut"}, "method": {"name": "r²SCAN on a slab, with HSE06 for the band edges that are marked so", "program": "dft", "known_error": "In our tests on ten faces, ionisation energies were on average 0.4 eV off in HSE06 and 0.8 in r²SCAN, and up to 1.1 and 1.7 too low (MgO), and seven faces' affinities 0.3 and 0.4 eV off on average, and up to 0.9 and 1.2; the surface energy is untested."}, "notes": ["The band edges are the crystal's own, and leave out the face's states in the gap.", "The cut breaks 4.5 Al–S (2.30 Å) and 4.5 Cu–Te (2.60 Å) bonds per nm², for the two new faces together.", "The slab is bare and stoichiometric. A learned potential (PET-OMat) chose its cut and starting positions, from which r²SCAN relaxed it, with its middle held. A reconstruction may have been missed.", "The values leave out spin–orbit coupling.", "The remaining notes are on the crystal's structure and ground state.", "r²SCAN puts Cu's and Ag's filled d levels too high, so such a compound's gap is typically 0.6 to 1.1 eV too narrow, and can close."], "values": {"surface_energy_J_per_m2": 0.47, "ionisation_energy_eV": 5.14, "electron_affinity_eV": 3.31, "ionisation_energy_hse06_eV": 5.71, "electron_affinity_hse06_eV": 3.22, "gap_at_face_eV": 1.4, "empty_surface_states_below_conduction_bottom_eV": 0.43, "tensile_surface_stress_averaged_over_directions_N_per_m": 0.4, "outer_atoms_move_out_from_slab_middle_A": {"Al": -0.68}}, "structure": {"cell": {"a": 8.003, "b": 8.001, "c": 6.83, "beta": 124.73}, "sites": [["Cu", "4a", 0, 0.1511, 0], ["Al", "4a", 0.0449, 0.3941, 0.4986], ["Te", "4a", 0.148, 0.121, 0.7497], ["S", "4a", 0.15, 0.3788, 0.249]], "relaxed_in": "r²SCAN", "starting_structure": "a calculated one from the Open Quantum Materials Database", "slab": {"atoms": 40, "thickness_A": 20.0, "surface_cell": {"a": 6.83, "b": 6.96, "gamma": 109.0}}}, "ground_state": {"method": "r²SCAN", "program": "dft", "energy_above_hull_meV_per_atom": 45, "magnetic_order": "none"}, "notes_on_the_results": {"notes": ["Another cut of this face gives 0.42 J/m²."]}, "run_times": {"this_property": ["The learned potential PET-OMat, first guess at the structure, which DFT may not use (8 atoms): 8 s on 4 vCPUs (AMD EPYC).", "The learned potential PET-OMat, screening and relaxations of candidate slabs, 3 runs (at most 128 atoms): from 64 s (1 face) to 4.0 min (13 faces) on 16 vCPUs (AMD EPYC), summing to 6.3 min.", "r²SCAN relaxation in a fixed cell, 2 runs (24 atoms, 9 k-points, cell with vacuum, 5 steps): 22 to 30 s each on 16 vCPUs (AMD EPYC).", "r²SCAN relaxation in a fixed cell (24 atoms, 9 k-points, cell with vacuum, 6 steps): 47 s on 4 vCPUs (AMD EPYC 9R45).", "r²SCAN relaxation in a fixed cell (24 atoms, 9 k-points, cell with vacuum, 5 steps): 4 s on one H100 GPU.", "r²SCAN single point, 5 runs: from 11 s (8 atoms, 60 k-points) to 2.4 min (24 atoms, 9 k-points, cell with vacuum) on 4 vCPUs, summing to 4.4 min.", "r²SCAN single point (24 atoms, 12 k-points, cell with vacuum): 19 s on 16 vCPUs (AMD EPYC).", "r²SCAN single point (24 atoms, 12 k-points, cell with vacuum): 3 s on one H100 GPU.", "r²SCAN relaxation in a fixed cell, 6 runs (9 k-points, cell with vacuum): from 21 s (24 atoms, 5 steps) to 31 s (32 atoms, 5 steps) on 16 vCPUs (AMD EPYC), summing to 2.6 min.", "r²SCAN single point, 9 runs (cell with vacuum): from 13 s (24 atoms, 12 k-points) to 22 s (32 atoms, 12 k-points) on 16 vCPUs (AMD EPYC), summing to 2.8 min.", "r²SCAN single point, 5 runs (24 atoms, cell with vacuum): from 8 s (4 k-points) to 24 s (6 k-points) on 4 vCPUs (AMD EPYC), summing to 95 s.", "r²SCAN single point with band energies, 5 runs (cell with vacuum): from 39 s (40 atoms, 9 k-points, bands at 20 k-points) to 64 s (32 atoms, 12 k-points, bands at 29 k-points) on 16 vCPUs (AMD EPYC), summing to 4.3 min.", "r²SCAN single point with band energies, 2 runs (8 atoms, bands at 1 k-point): 5 s (45 k-points) and 6 s (60 k-points) on 4 vCPUs (AMD EPYC).", "HSE06 single point with band energies (8 atoms, 60 k-points, bands at 2 k-points): 17 s on 16 vCPUs (AMD EPYC).", "HSE06 single point, 5 runs (24 atoms, cell with vacuum): from 26 s (4 k-points) to 40 s (6 k-points) on 16 vCPUs (AMD EPYC), summing to 2.8 min.", "Together these used 5.9 vCPU-hours and 7 s of an H100.", "These runs were for 5 cuts of its faces together."]}}